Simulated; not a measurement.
{"formula": "Ba2Fe2Ti4O13", "space_group": "C2/m", "property": "dielectric response", "method": {"name": "r²SCAN+U (U = 2.5 eV on Fe and 1.4 eV on Ti) finite displacements for the vibrations and the Born charges, by forces and Berry phases, and HSE06 perturbation theory for the electronic permittivity, at 0 K, in its magnetic order and averaged over that order's domains", "program": "dft", "known_error": "In our tests of this method on magnetic insulators in which HSE06 gave a value, most of them with a U, the electronic permittivity was typically 5% from the measured one (12 crystals, whose mean errors reached 10%), and the static one typically 7% (15, many measured at room temperature, whose mean errors reached 21%)."}, "notes": ["Perturbation theory here doesn't take r²SCAN with spin, so the electronic permittivity is HSE06's, on the same structure.", "The indices and the reflectance, at normal incidence, hold well below the gap and above the vibrations, and the polarisability is by Clausius and Mossotti's relation. A single permittivity is a mean over directions, and the single index and the reflectance follow from the mean electronic permittivity. The principal indices are listed lowest first, and the birefringence is their spread.", "Tensors have x along a and y in the plane of a and b, and a Born tensor is that of the atom at its site's listed position, with a row for each direction of the field. An element's sites are numbered in the structure's order.", "The listed frequencies are harmonic, at Γ and transverse, with each degenerate set given once. Stability away from Γ wasn't calculated.", "The remaining notes are on the crystal's structure and ground state.", "In our tests on oxides, the gap in r²SCAN with a U missed measured ones by 0.5 eV on average, and was about as often too wide as too narrow.", "r²SCAN+U can choose the wrong magnetic order, or give one to a crystal that really has none."], "structure": {"cell": {"a": 15.257, "b": 3.893, "c": 9.161, "beta": 98.69}, "sites": [["Ba", "4i", 0.4499, 0, 0.2314], ["Fe", "4i", 0.2408, 0, 0.7673], ["Ti", "4i", 0.1212, 0, 0.0898], ["Ti", "4i", 0.168, 0, 0.4378], ["O", "2a", 0, 0, 0], ["O", "4i", 0.0708, 0, 0.299], ["O", "4i", 0.1286, 0, 0.6148], ["O", "4i", 0.1642, 0, 0.9151], ["O", "4i", 0.2354, 0, 0.2404], ["O", "4i", 0.2992, 0, 0.569], ["O", "4i", 0.3683, 0, 0.8874]], "relaxed_in": "r²SCAN+U (U = 2.5 eV on Fe and 1.4 eV on Ti)", "starting_structure": "a calculated one from the Alexandria database"}, "values": {"static_permittivity": 31.1, "electronic_permittivity": 4.69, "ionic_permittivity": 26.4, "refractive_index": 2.16, "principal_refractive_indices": [2.084, 2.186, 2.222], "birefringence": 0.138, "reflectance_below_the_gap": 0.135, "electronic_polarisability_Å3_per_formula_unit": 35.4, "static_permittivity_tensor": [[20.8, 0, 2.5], [0, 37.9, 0], [2.5, 0, 34.6]], "electronic_permittivity_tensor": [[4.35, 0, 0.04], [0, 4.78, 0], [0.04, 0, 4.93]], "born_charges_e": [{"site": "Ba", "mean": 2.94, "tensor": [[3.34, 0, -0.04], [0, 3.01, 0], [0.05, 0, 2.47]]}, {"site": "Fe", "mean": 3.81, "tensor": [[3.54, 0, -0.52], [0, 3.78, 0], [0.02, 0, 4.11]]}, {"site": "Ti1", "mean": 5.96, "tensor": [[5.39, 0, 0.55], [0, 6.43, 0], [-0.2, 0, 6.06]]}, {"site": "Ti2", "mean": 4.84, "tensor": [[3.19, 0, 0.5], [0, 4.91, 0], [0.44, 0, 6.4]]}, {"site": "O1", "mean": -3.09, "tensor": [[-5.43, 0, -1.9], [0, -1.59, 0], [-1.22, 0, -2.24]]}, {"site": "O2", "mean": -2.63, "tensor": [[-2.66, 0, -0.96], [0, -1.65, 0], [-1.06, 0, -3.57]]}, {"site": "O3", "mean": -2.51, "tensor": [[-1.94, 0, 0.61], [0, -1.46, 0], [0.63, 0, -4.14]]}, {"site": "O4", "mean": -2.76, "tensor": [[-2.72, 0, 1.66], [0, -1.58, 0], [1.63, 0, -3.98]]}, {"site": "O5", "mean": -2.59, "tensor": [[-1.94, 0, -0.26], [0, -3.39, 0], [-0.27, 0, -2.43]]}, {"site": "O6", "mean": -2.59, "tensor": [[-1.61, 0, -0.08], [0, -4.1, 0], [-0.15, 0, -2.06]]}, {"site": "O7", "mean": -2.92, "tensor": [[-1.87, 0, -0.5], [0, -5.16, 0], [-0.47, 0, -1.73]]}], "infrared_active_frequencies_cm-1": [88, 111, 121, 140, 150, 195, 224, 235, 235, 244, 251, 270, 275, 277, 308, 318, 324, 373, 397, 399, 402, 451, 466, 472, 502, 595, 604, 696, 720, 863], "permittivity_that_each_adds": [2.38, 1.08, 2.22, 0.75, 0.37, 4.06, 2.25, 2.05, 3.88, 0.02, 0.18, 0.92, 0.25, 1.22, 0.38, 0.07, 0.01, 0.23, 0.64, 0.99, 0.35, 0.01, 0.48, 0.03, 0.57, 0.0, 0.6, 0.35, 0.06, 0.01], "other_optical_frequencies_cm-1": [76, 86, 87, 137, 144, 157, 171, 202, 204, 241, 245, 272, 279, 293, 298, 307, 326, 338, 373, 417, 444, 450, 461, 489, 510, 527, 610, 618, 754, 790], "highest_polar_longitudinal_frequency_cm-1": 886}, "ground_state": {"method": "r²SCAN+U", "program": "dft", "energy_above_hull_meV_per_atom": 7, "magnetic_order": "antiferromagnetic"}, "notes_on_the_results": {"notes": ["Of the 26.4 that the ions add to the mean permittivity, 4.06 comes from the vibration at 195 cm⁻¹ (kinetic energy 55% Ti, 28% Fe and 17% O), 3.88 from that at 235 cm⁻¹ (57% O and 34% Fe) and 2.38 from that at 88 cm⁻¹ (63% Ba, 19% O and 11% Fe). The polar vibrations' mean frequency, weighted by what each adds and taken over inverse squares, is 169 cm⁻¹.", "The lowest optical vibration's kinetic energy is 95% Ba, and the highest one's 83% O and 16% Ti.", "The structure's symmetry forbids piezoelectricity.", "For comparison, the crystal was relaxed again and calculated wholly in PBEsol, with a U of 3.5 eV on Fe. Its volume there is 1.7% smaller. Its gap on the k-mesh is then 2.17 eV. That gives a mean electronic permittivity of 5.81 and a static one of 38.0, with the lowest vibration at 73 cm⁻¹. That relaxation, and any run in PBEsol with phonons or Berry phases, count in this record's times, but not in its values."]}, "run_times": {"this_property": ["r²SCAN+U finite-difference Γ-point phonons with their ground state (42 atoms, 36 k-points, spin-polarised): 33 min on 16 vCPUs (AMD EPYC).", "r²SCAN+U single point with Berry-phase polarisation, 64 runs (42 atoms, 4×4×4 k-mesh, spin-polarised): 40 s to 2.0 min each on 16 vCPUs, summing to 95 min.", "HSE06 single point (42 atoms, 8 k-points, spin-polarised): 75 s on 16 vCPUs (AMD EPYC).", "HSE06 DFPT permittivity and Born charges with their ground state (42 atoms, 8 k-points, further k-points of its own for the field's response, spin-polarised): 11 min on 32 vCPUs (AMD EPYC).", "PBEsol+U single point, 2 runs (42 atoms, spin-polarised): 12 s (18 k-points) and 31 s (80 k-points) on 16 vCPUs (AMD EPYC).", "PBEsol+U relaxation (42 atoms, 18 k-points, spin-polarised, 6 steps): 22 s on 16 vCPUs (AMD EPYC).", "PBEsol+U single point with band energies, 2 runs (42 atoms, 80 k-points, spin-polarised): 53 s (bands at 60 k-points) and 99 s (bands at 107 k-points) on 16 vCPUs (AMD EPYC).", "PBEsol+U DFPT Γ-point phonons, permittivity and Born charges with their ground state (42 atoms, 36 k-points, further k-points of its own for the field's response, spin-polarised): 7.7 min on 16 vCPUs (AMD EPYC).", "Together these used 43 vCPU-hours."]}}